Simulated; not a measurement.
{"formula": "Nb3Se5Cl7", "space_group": "P2_1/m", "property": "effective masses", "method": {"name": "r²SCAN+rVV10 without spin–orbit coupling or phonons, as the bare bands' conductivity masses, averaged over each edge's carriers at 300 K", "program": "The DFT code and BoltzTraP2 26.3.1"}, "notes": ["A carrier's mass is the harmonic mean over directions.", "The distance to the next band is the least at one k-point, among the states within 0.1 eV of the edge.", "A density-of-states mass gives the effective density of states at 300 K, and can lie under the conductivity mass where a band isn't parabolic.", "Values are capped at 50 mₑ. A heavier mass is only rough, and the interpolation's noise can make it far too light.", "Coordinates of k are in the reciprocal axes of the conventional cell.", "The remaining notes are on the crystal's structure and ground state.", "The gap in r²SCAN+rVV10 is typically 20 to 30% too narrow, by our tests."], "caution": "Some of these results are doubtful; see the notes after them.", "values": {"electron_mass_mₑ": 14, "electron_masses_by_direction_mₑ": {"along b": 9.6, "normal to the bc plane": 12, "along c": 49}, "electron_density_of_states_mass_mₑ": 9.2, "effective_density_of_conduction_states_at_300_K_per_cm3": 7e+20, "conduction_bottom_at": "zone-boundary point k = (0, 0, 0.5)", "distance_to_the_next_conduction_band_eV": 0.0, "hole_mass_mₑ": 1.8, "hole_masses_by_direction_mₑ": {"along b": 1.2, "along a": 1.2, "normal to the ab plane": "over 50"}, "hole_density_of_states_mass_mₑ": 3.4, "effective_density_of_valence_states_at_300_K_per_cm3": 1.6e+20, "valence_top_at": "zone-boundary point k = (0.5, 0, 0)", "distance_to_the_next_valence_band_eV": 0.15}, "structure": {"cell": {"a": 7.62, "b": 12.661, "c": 8.093, "beta": 106.88}, "sites": [["Nb", "2e", 0.0958, 0.25, 0.018], ["Nb", "4f", 0.4769, 0.1096, 0.4405], ["Se", "2e", 0.0719, 0.25, 0.7322], ["Se", "4f", 0.2112, 0.5298, 0.3728], ["Se", "4f", 0.3131, 0.026, 0.6548], ["Cl", "2e", 0.2103, 0.25, 0.3713], ["Cl", "2e", 0.5547, 0.25, 0.6833], ["Cl", "2e", 0.6754, 0.25, 0.3525], ["Cl", "4f", 0.1078, 0.6171, 0.9613], ["Cl", "4f", 0.3526, 0.1169, 0.0984]], "relaxed_in": "r²SCAN+rVV10", "starting_structure": "a measured one from the Crystallography Open Database"}, "ground_state": {"method": "r²SCAN+rVV10", "program": "dft", "energy_above_hull_meV_per_atom": 5, "magnetic_order": "none"}, "notes_on_the_results": {"notes": ["Holes, whose edge lies at the zone-boundary point k = (0.5, 0, 0): 1.16 mₑ along b, 1.25 along a and 240 normal to the ab plane, with a harmonic mean of 1.80. Their density-of-states mass, with all bands and valleys, is 3.38 mₑ. At the edge's own wavevector, the next band lies 0.36 eV lower. Among the states within 0.1 eV of the edge, that vertical distance falls to about 0.15 eV."], "on_the_method": {"known_error": "We have no test on bands as narrow as its electrons', whose masses depend strongly on the functional, and whose real carriers often hop as small polarons, while in our tests the holes' masses of nine semiconductors were 13% off HSE06's."}}, "run_times": {"this_property": ["r²SCAN+rVV10 single point with band energies, 7 runs (30 atoms, 12 k-points): from 6 s (bands at 1 k-point) to 2.5 min (bands at 259 k-points) on 16 vCPUs, summing to 11 min.", "BoltzTraP2, band interpolation and Boltzmann transport (30 atoms, 8 bands, 609 irreducible k-points): 20 s on 4 vCPUs (AMD EPYC).", "Together these used 2.8 vCPU-hours."]}}